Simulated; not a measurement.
{"pair": "B–Tl", "atomic_numbers": [5, 81], "series": ["Short-range repulsion between B and another atom", "Short-range repulsion between Tl and another atom"], "about": "The energy of two neutral atoms as they're pushed together, over that of the separate atoms in the same method. It sets how an ion scatters and slows in plasma etching, sputtering and implantation. Each value is that of the lowest electronic state found with the nuclei at rest. A real collision can be too fast to stay in that state, and can eject electrons, and in a solid the neighbours change the last few eV.", "method": "All-electron calculations in PySCF, spin-unrestricted, with scalar relativity (spin-free X2C), Gaussian nuclei, density fitting and no spin–orbit coupling. The basis is Dyall's uncontracted all-electron triple-zeta one, to which we added even-tempered diffuse functions, and d and f functions in its gaps. It has no counterpoise correction. Of the functionals, r²SCAN is the main one, and only ωB97M-V has a term for dispersion.", "search": "At each distance r²SCAN searched the spins and the numbers of filled σ, π, δ and φ orbitals, in the like double-zeta basis, with real orbitals and the symmetry C2v. It moved one electron at a time, tried the neighbouring distances' configurations and orbitals, and tried opposite spins on the two atoms. The other methods ranked up to twelve of its configurations within 2 eV of its lowest, in that basis. Its own lowest few and each of theirs were then run in the triple-zeta basis, where each method gives its lowest. They all start from r²SCAN's orbitals, so they can miss a state that it puts higher or lacks, as where Hartree–Fock would part the two spins further, or slide into another of the same symmetry. No solution's stability was tested, so one may be a saddle point, and too high. For each free atom, up to eight within 2 eV were run in every method. A d-block atom was also run from every high-spin filling of its s and d orbitals, and of their hybrids. Under about 100 eV, Hartree–Fock then made a like search of its own for the pair, and gives the lower of its two results. MP2 and CCSD(T) weren't run on that search's states.", "correlated_methods": "CCSD(T) is unrestricted MP2 in the triple-zeta basis, plus the difference between CCSD(T) and MP2 in the double-zeta one, without its highest empty orbitals. For the pair it's the lowest over the configurations that are lowest in r²SCAN, ωB97M-V or MP2. A run with an amplitude over 0.6 has broken down, and isn't counted, for the pair or for an atom. CCSD(T) also needs the same Hartree–Fock determinant in both bases. So under 100 eV it isn't given where a jump in the difference between their MP2 correlation energies suggests otherwise, as at about 0.2% of points. MP2 and CCSD(T) correlate the outer 16 of the 86 electrons, and are given only at distances where a gap still lies between those and the rest. In MP2 tests of four heavy pairs that freeze shallow shells, that raised the repulsion by up to 4% at 20 to 110 eV, and by up to 16% at a few eV.", "formulas": "ZBL, Kr–C and Molière aren't calculations of this pair. They're the general screened Coulomb formulas that simulators of sputtering and implantation use, with the last two on Firsov's screening length, as in SDTrimSP's manual (Mutzke et al., report IPP 2019-02).", "numerical_checks": "A sample of 89 pairs was searched again, about twice as widely. Atoms with open d shells are the hardest to search, and there is one such atom in 39 of those pairs, and two in 14. Of the sample's 1845 distances, the second search was over 0.05 eV lower at 5 (at worst by 0.08 eV, for Mg–La at 2.2 Å, or 4% of its energy of 2.11 eV), and the first at 4 (at worst by 0.12 eV, for Br–Zr at 2 Å, or 7.1% of its energy of -1.67 eV). At 24 test geometries of 12 pairs, a much finer grid, exact integrals on the same density, and dropping fewer nearly dependent functions each moved r²SCAN's repulsion by at most 0.004 eV, and at most 0.7%.", "lab_check": "This sort of pair hasn't been checked against measurements, which we have only for pairs of noble gases. Pairs of noble gases missed our check against 26 curves of 14 pairs, which were fitted to the scattering of fast beams between 1954 and 1974, and mostly come from one review (Leonas, Sov. Phys. Usp. 15, 266 (1973)). At the middles of those curves, from 0.4 to 78 eV, r²SCAN's closest approach is off by a mean 5.4% (the mark was 5%, the signed mean is +3.7% and the worst 13%), CCSD(T)'s by 5.4% and the ZBL formula's by 9.7%. In its changes between pairs, of a mean 0.61 Å, r²SCAN is off by 21% (the mark was a third), with the right sign in 219 of the 222 over 0.1 Å.", "doubts": ["All the methods lack spin–orbit coupling, which is strong in Tl. In rough tests of six pairs with W, Pt, Pb or Bi (smeared r²SCAN without spin, in the double-zeta basis), it raised the repulsion by 8 to 48% at 2 to 5 eV, and moved it by up to 5% near 35 eV, and by at most 0.6% over 200 eV. So the last few eV are probably too low, and the free atom's spin needn't be the real one's."], "free_atoms_in_r²SCAN": {"B": {"spin": 1, "highest_filled_level_eV": -4.58}, "Tl": {"spin": 1, "highest_filled_level_eV": -2.89}}, "energies_eV": [{"distance_Å": 0.2, "r²SCAN": 6433.2, "LDA": 6428.0, "PBE0": 6431.9, "ωB97M-V": 6432.7, "Hartree–Fock": 6431.9, "MP2": 6431.2, "CCSD(T)": 6431.5, "ZBL": 7310.1, "Kr–C": 6763.8, "Molière": 6595.8}, {"distance_Å": 0.25, "r²SCAN": 3989.5, "LDA": 3983.7, "PBE0": 3988.7, "ωB97M-V": 3989.9, "Hartree–Fock": 3991.0, "ZBL": 4516.5, "Kr–C": 4172.3, "Molière": 4173.9}, {"distance_Å": 0.3, "r²SCAN": 2630.0, "LDA": 2624.2, "PBE0": 2629.7, "ωB97M-V": 2630.8, "Hartree–Fock": 2633.6, "MP2": 2632.9, "CCSD(T)": 2633.2, "ZBL": 2953.0, "Kr–C": 2724.5, "Molière": 2822.0}, {"distance_Å": 0.35, "r²SCAN": 1789.6, "LDA": 1784.5, "PBE0": 1789.4, "ωB97M-V": 1790.0, "Hartree–Fock": 1792.6, "MP2": 1792.0, "CCSD(T)": 1792.2, "ZBL": 2013.4, "Kr–C": 1852.6, "Molière": 1996.7}, {"distance_Å": 0.4, "r²SCAN": 1254.9, "LDA": 1250.4, "PBE0": 1254.7, "ωB97M-V": 1255.1, "Hartree–Fock": 1257.3, "MP2": 1256.7, "CCSD(T)": 1256.9, "ZBL": 1418.6, "Kr–C": 1299.4, "Molière": 1458.8}, {"distance_Å": 0.45, "r²SCAN": 907.7, "LDA": 903.4, "PBE0": 907.5, "ωB97M-V": 907.9, "Hartree–Fock": 909.9, "MP2": 909.4, "CCSD(T)": 909.6, "ZBL": 1026.3, "Kr–C": 934.2, "Molière": 1090.7}, {"distance_Å": 0.5, "r²SCAN": 675.0, "LDA": 670.7, "PBE0": 674.7, "ωB97M-V": 675.1, "Hartree–Fock": 677.3, "MP2": 676.8, "CCSD(T)": 677.0, "ZBL": 758.8, "Kr–C": 685.6, "Molière": 829.5}, {"distance_Å": 0.6, "r²SCAN": 389.3, "LDA": 385.8, "PBE0": 389.2, "ωB97M-V": 389.8, "Hartree–Fock": 392.1, "MP2": 391.1, "CCSD(T)": 391.5, "ZBL": 436.6, "Kr–C": 388.1, "Molière": 497.5}, {"distance_Å": 0.7, "r²SCAN": 228.3, "LDA": 225.5, "PBE0": 228.3, "ωB97M-V": 228.6, "Hartree–Fock": 230.5, "MP2": 229.4, "CCSD(T)": 229.9, "ZBL": 264.6, "Kr–C": 231.4, "Molière": 308.3}, {"distance_Å": 0.8, "r²SCAN": 137.2, "LDA": 134.9, "PBE0": 137.2, "ωB97M-V": 137.4, "Hartree–Fock": 139.1, "MP2": 137.8, "CCSD(T)": 138.3, "ZBL": 166.7, "Kr–C": 143.4, "Molière": 195.4}, {"distance_Å": 0.9, "r²SCAN": 84.74, "LDA": 82.8, "PBE0": 84.8, "ωB97M-V": 84.95, "Hartree–Fock": 86.6, "MP2": 85.05, "CCSD(T)": 85.59, "ZBL": 108.2, "Kr–C": 91.56, "Molière": 125.9}, {"distance_Å": 1.0, "r²SCAN": 53.54, "LDA": 51.87, "PBE0": 53.67, "ωB97M-V": 53.8, "Hartree–Fock": 55.56, "MP2": 53.74, "CCSD(T)": 54.32, "ZBL": 71.94, "Kr–C": 59.78, "Molière": 82.19}, {"distance_Å": 1.1, "r²SCAN": 34.26, "LDA": 32.77, "PBE0": 34.44, "ωB97M-V": 34.58, "Hartree–Fock": 36.45, "MP2": 34.4, "CCSD(T)": 35.0, "ZBL": 48.82, "Kr–C": 39.7, "Molière": 54.19}, {"distance_Å": 1.2, "r²SCAN": 21.89, "LDA": 20.55, "PBE0": 22.11, "ωB97M-V": 22.29, "Hartree–Fock": 24.22, "MP2": 22.02, "CCSD(T)": 22.62, "ZBL": 33.72, "Kr–C": 26.72, "Molière": 36.02}, {"distance_Å": 1.3, "r²SCAN": 13.75, "LDA": 12.53, "PBE0": 13.99, "ωB97M-V": 14.22, "Hartree–Fock": 16.13, "MP2": 13.94, "CCSD(T)": 14.46, "ZBL": 23.67, "Kr–C": 18.18, "Molière": 24.12}, {"distance_Å": 1.4, "r²SCAN": 8.302, "LDA": 7.201, "PBE0": 8.565, "ωB97M-V": 8.843, "Hartree–Fock": 10.64, "MP2": 8.726, "CCSD(T)": 8.991, "ZBL": 16.86, "Kr–C": 12.47, "Molière": 16.24}, {"distance_Å": 1.5, "r²SCAN": 4.642, "LDA": 3.641, "PBE0": 4.91, "ωB97M-V": 5.23, "Hartree–Fock": 6.857, "MP2": 4.786, "CCSD(T)": 5.26, "ZBL": 12.17, "Kr–C": 8.609, "Molière": 10.99}, {"distance_Å": 1.6, "r²SCAN": 2.194, "LDA": 1.279, "PBE0": 2.457, "ωB97M-V": 2.805, "Hartree–Fock": 4.226, "MP2": 2.364, "CCSD(T)": 2.761, "ZBL": 8.892, "Kr–C": 5.978, "Molière": 7.475}, {"distance_Å": 1.8, "r²SCAN": -0.472, "LDA": -1.243, "PBE0": -0.234, "ωB97M-V": 0.139, "Hartree–Fock": 1.206, "MP2": -0.202, "CCSD(T)": 0.027, "ZBL": 4.912, "Kr–C": 2.922, "Molière": 3.495}, {"distance_Å": 2.0, "r²SCAN": -1.508, "LDA": -2.168, "PBE0": -1.298, "ωB97M-V": -0.931, "Hartree–Fock": -0.031, "MP2": -1.113, "CCSD(T)": -1.052, "ZBL": 2.82, "Kr–C": 1.448, "Molière": 1.654}], "closest_approach": {"about": "The turning point of a head-on collision with that energy in the centre-of-mass frame, by interpolating each method's energies.", "values": [{"energy_eV": 1, "distance_Å": {"r²SCAN": 1.669, "LDA": 1.615, "PBE0": 1.686, "ωB97M-V": 1.714, "Hartree–Fock": 1.819, "MP2": 1.682, "CCSD(T)": 1.706, "ZBL": 2.407, "Kr–C": 2.107, "Molière": 2.136}, "formulas'_errors_in_%_of_r²SCAN's_distance": {"ZBL": 44.2, "Kr–C": 26.3, "Molière": 28.0}, "of_the_methods_but_Hartree–Fock": {"spread_in_%_of_r²SCAN's_distance": 5.9, "against_ZBL": "all stop the atoms closer together"}}, {"energy_eV": 3, "distance_Å": {"r²SCAN": 1.562, "LDA": 1.523, "PBE0": 1.574, "ωB97M-V": 1.59, "Hartree–Fock": 1.665, "MP2": 1.569, "CCSD(T)": 1.588, "ZBL": 1.977, "Kr–C": 1.793, "Molière": 1.841}, "formulas'_errors_in_%_of_r²SCAN's_distance": {"ZBL": 26.6, "Kr–C": 14.7, "Molière": 17.8}, "of_the_methods_but_Hartree–Fock": {"spread_in_%_of_r²SCAN's_distance": 4.3, "against_ZBL": "all stop the atoms closer together"}}, {"energy_eV": 10, "distance_Å": {"r²SCAN": 1.364, "LDA": 1.343, "PBE0": 1.369, "ωB97M-V": 1.375, "Hartree–Fock": 1.415, "MP2": 1.373, "CCSD(T)": 1.378, "ZBL": 1.562, "Kr–C": 1.459, "Molière": 1.524}, "formulas'_errors_in_%_of_r²SCAN's_distance": {"ZBL": 14.5, "Kr–C": 7.0, "Molière": 11.7}, "of_the_methods_but_Hartree–Fock": {"spread_in_%_of_r²SCAN's_distance": 2.6, "against_ZBL": "all stop the atoms closer together"}}, {"energy_eV": 30, "distance_Å": {"r²SCAN": 1.13, "LDA": 1.119, "PBE0": 1.131, "ωB97M-V": 1.132, "Hartree–Fock": 1.147, "MP2": 1.131, "CCSD(T)": 1.135, "ZBL": 1.233, "Kr–C": 1.17, "Molière": 1.245}, "formulas'_errors_in_%_of_r²SCAN's_distance": {"ZBL": 9.1, "Kr–C": 3.6, "Molière": 10.2}, "of_the_methods_but_Hartree–Fock": {"spread_in_%_of_r²SCAN's_distance": 1.4, "against_ZBL": "all stop the atoms closer together"}}, {"energy_eV": 100, "distance_Å": {"r²SCAN": 0.865, "LDA": 0.861, "PBE0": 0.865, "ωB97M-V": 0.865, "Hartree–Fock": 0.869, "MP2": 0.866, "CCSD(T)": 0.867, "ZBL": 0.919, "Kr–C": 0.88, "Molière": 0.954}, "formulas'_errors_in_%_of_r²SCAN's_distance": {"ZBL": 6.2, "Kr–C": 1.7, "Molière": 10.3}, "of_the_methods_but_Hartree–Fock": {"spread_in_%_of_r²SCAN's_distance": 0.7, "against_ZBL": "all stop the atoms closer together"}}, {"energy_eV": 300, "distance_Å": {"r²SCAN": 0.648, "LDA": 0.646, "PBE0": 0.648, "ωB97M-V": 0.649, "Hartree–Fock": 0.65, "MP2": 0.649, "CCSD(T)": 0.65, "ZBL": 0.674, "Kr–C": 0.649, "Molière": 0.706}, "formulas'_errors_in_%_of_r²SCAN's_distance": {"ZBL": 4.0, "Kr–C": 0.1, "Molière": 8.9}, "of_the_methods_but_Hartree–Fock": {"spread_in_%_of_r²SCAN's_distance": 0.5, "against_ZBL": "all stop the atoms closer together"}}, {"energy_eV": 1000, "distance_Å": {"r²SCAN": 0.4346, "LDA": 0.4339, "PBE0": 0.4345, "ωB97M-V": 0.4346, "Hartree–Fock": 0.4349, "MP2": 0.4348, "CCSD(T)": 0.4349, "ZBL": 0.4542, "Kr–C": 0.4394, "Molière": 0.4656}, "formulas'_errors_in_%_of_r²SCAN's_distance": {"ZBL": 4.5, "Kr–C": 1.1, "Molière": 7.1}, "of_the_methods_but_Hartree–Fock": {"spread_in_%_of_r²SCAN's_distance": 0.2, "against_ZBL": "all stop the atoms closer together"}}, {"energy_eV": 3000, "distance_Å": {"r²SCAN": 0.2837, "LDA": 0.2834, "PBE0": 0.2836, "ωB97M-V": 0.2837, "Hartree–Fock": 0.2838, "MP2": 0.2838, "CCSD(T)": 0.2838, "ZBL": 0.298, "Kr–C": 0.2882, "Molière": 0.2917}, "formulas'_errors_in_%_of_r²SCAN's_distance": {"ZBL": 5.1, "Kr–C": 1.6, "Molière": 2.8}, "of_the_methods_but_Hartree–Fock": {"spread_in_%_of_r²SCAN's_distance": 0.1, "against_ZBL": "all stop the atoms closer together"}}]}, "momentum_transfer_cross_section": {"about": "The classical scattering integral of 1 − cos θ over the impact area, at that energy in the centre-of-mass frame, by our own quadrature. A calculated curve counts only where it's positive, so the pair's attraction is left out. The nuclear stopping is the energy that the moving atom loses to one at rest, integrated over the impact area, and so is that area times half its loss in a head-on collision. It's for the elements' mean masses, and leaves out electronic stopping.", "values": [{"energy_eV": 100, "area_Å²": {"r²SCAN": 2.81, "LDA": 2.78, "PBE0": 2.81, "ωB97M-V": 2.81, "Hartree–Fock": 2.84, "MP2": 2.82, "CCSD(T)": 2.83, "ZBL": 3.19, "Kr–C": 2.92, "Molière": 3.39}, "formulas'_errors_in_%_of_r²SCAN's_area": {"ZBL": 13.4, "Kr–C": 3.8, "Molière": 20.5}, "nuclear_stopping": {"B on Tl": {"energy_in_the_laboratory_eV": 105, "eV_Å²": {"r²SCAN": 28.3, "ZBL": 32.1}}, "Tl on B": {"energy_in_the_laboratory_eV": 1991, "eV_Å²": {"r²SCAN": 534.0, "ZBL": 606.0}}}}, {"energy_eV": 300, "area_Å²": {"r²SCAN": 1.63, "LDA": 1.62, "PBE0": 1.63, "ωB97M-V": 1.63, "Hartree–Fock": 1.63, "MP2": 1.63, "CCSD(T)": 1.63, "ZBL": 1.78, "Kr–C": 1.64, "Molière": 1.95}, "formulas'_errors_in_%_of_r²SCAN's_area": {"ZBL": 9.3, "Kr–C": 1.0, "Molière": 19.8}, "nuclear_stopping": {"B on Tl": {"energy_in_the_laboratory_eV": 316, "eV_Å²": {"r²SCAN": 49.1, "ZBL": 53.7}}, "Tl on B": {"energy_in_the_laboratory_eV": 5972, "eV_Å²": {"r²SCAN": 928.0, "ZBL": 1010.0}}}}, {"energy_eV": 1000, "area_Å²": {"r²SCAN": 0.787, "LDA": 0.784, "PBE0": 0.787, "ωB97M-V": 0.787, "Hartree–Fock": 0.789, "MP2": 0.789, "CCSD(T)": 0.789, "ZBL": 0.849, "Kr–C": 0.792, "Molière": 0.917}, "formulas'_errors_in_%_of_r²SCAN's_area": {"ZBL": 7.8, "Kr–C": 0.6, "Molière": 16.5}, "nuclear_stopping": {"B on Tl": {"energy_in_the_laboratory_eV": 1053, "eV_Å²": {"r²SCAN": 79.1, "ZBL": 85.3}}, "Tl on B": {"energy_in_the_laboratory_eV": 19907, "eV_Å²": {"r²SCAN": 1500.0, "ZBL": 1610.0}}}}, {"energy_eV": 3000, "area_Å²": {"r²SCAN": 0.354, "LDA": 0.354, "PBE0": 0.354, "ωB97M-V": 0.354, "Hartree–Fock": 0.355, "MP2": 0.355, "CCSD(T)": 0.355, "ZBL": 0.387, "Kr–C": 0.363, "Molière": 0.39}, "formulas'_errors_in_%_of_r²SCAN's_area": {"ZBL": 9.3, "Kr–C": 2.4, "Molière": 10.2}, "nuclear_stopping": {"B on Tl": {"energy_in_the_laboratory_eV": 3159, "eV_Å²": {"r²SCAN": 107.0, "ZBL": 117.0}}, "Tl on B": {"energy_in_the_laboratory_eV": 59720, "eV_Å²": {"r²SCAN": 2020.0, "ZBL": 2210.0}}}}]}, "electronic_states": {"about": "In r²SCAN. The screening is the energy as a share of the bare nuclei's repulsion. The spin is the excess of electrons with one spin over those with the other, or 2S. Where S² is well over S(S + 1), the determinant mixes several spin states, and its spin needn't be the true ground state's. Other methods' spins are given where their lowest configuration's differs. A dipole is positive if the second atom's end is. The next configuration's energy is over the lowest's, and is given only where one that was run lies within 1 eV. It has to differ in its numbers of σ, π, δ or φ electrons, or of doubly filled orbitals.", "values": [{"distance_Å": 0.2, "screening": 0.221, "electrons": "30 σ, 36 π, 16 δ, 4 φ", "spin": 0, "S²": 0.0, "highest_filled_level_eV": -7.07, "dipole_D": 0.05, "starts_tried": 4}, {"distance_Å": 0.25, "screening": 0.171, "electrons": "30 σ, 36 π, 16 δ, 4 φ", "spin": 0, "S²": 0.0, "highest_filled_level_eV": -6.98, "dipole_D": -0.18, "starts_tried": 5}, {"distance_Å": 0.3, "screening": 0.135, "electrons": "30 σ, 36 π, 16 δ, 4 φ", "spin": 0, "S²": 0.0, "highest_filled_level_eV": -6.62, "dipole_D": -0.39, "starts_tried": 5}, {"distance_Å": 0.35, "screening": 0.107, "electrons": "30 σ, 36 π, 16 δ, 4 φ", "spin": 0, "S²": 0.0, "highest_filled_level_eV": -6.3, "dipole_D": -0.29, "starts_tried": 5}, {"distance_Å": 0.4, "screening": 0.0861, "electrons": "30 σ, 36 π, 16 δ, 4 φ", "spin": 0, "S²": 0.0, "highest_filled_level_eV": -6.16, "dipole_D": -0.14, "starts_tried": 5}, {"distance_Å": 0.45, "screening": 0.07, "electrons": "30 σ, 36 π, 16 δ, 4 φ", "spin": 0, "S²": 0.0, "highest_filled_level_eV": -6.1, "dipole_D": -0.05, "starts_tried": 8}, {"distance_Å": 0.5, "screening": 0.0579, "electrons": "30 σ, 36 π, 16 δ, 4 φ", "spin": 0, "S²": 0.0, "highest_filled_level_eV": -6.06, "dipole_D": 0.0, "next_configuration_eV": 0.79, "starts_tried": 8}, {"distance_Å": 0.6, "screening": 0.0401, "electrons": "32 σ, 34 π, 16 δ, 4 φ", "spin": 2, "S²": 2.01, "highest_filled_level_eV": -5.48, "dipole_D": -2.73, "starts_tried": 11}, {"distance_Å": 0.7, "screening": 0.0274, "electrons": "32 σ, 34 π, 16 δ, 4 φ", "spin": 2, "S²": 2.01, "highest_filled_level_eV": -5.67, "dipole_D": -1.3, "starts_tried": 11}, {"distance_Å": 0.8, "screening": 0.0188, "electrons": "32 σ, 34 π, 16 δ, 4 φ", "spin": 2, "S²": 2.01, "highest_filled_level_eV": -5.68, "dipole_D": -0.62, "starts_tried": 10}, {"distance_Å": 0.9, "screening": 0.0131, "electrons": "32 σ, 34 π, 16 δ, 4 φ", "spin": 2, "S²": 2.01, "highest_filled_level_eV": -5.75, "dipole_D": -0.06, "starts_tried": 10}, {"distance_Å": 1.0, "screening": 0.00918, "electrons": "32 σ, 34 π, 16 δ, 4 φ", "spin": 2, "S²": 2.01, "highest_filled_level_eV": -5.83, "dipole_D": 0.45, "starts_tried": 10}, {"distance_Å": 1.1, "screening": 0.00646, "electrons": "32 σ, 34 π, 16 δ, 4 φ", "spin": 2, "S²": 2.01, "highest_filled_level_eV": -5.89, "dipole_D": 0.89, "starts_tried": 10}, {"distance_Å": 1.2, "screening": 0.0045, "electrons": "32 σ, 34 π, 16 δ, 4 φ", "spin": 2, "S²": 2.01, "highest_filled_level_eV": -5.9, "dipole_D": 1.24, "starts_tried": 10}, {"distance_Å": 1.3, "screening": 0.00306, "electrons": "32 σ, 34 π, 16 δ, 4 φ", "spin": 2, "S²": 2.01, "highest_filled_level_eV": -5.86, "dipole_D": 1.47, "starts_tried": 13}, {"distance_Å": 1.4, "screening": 0.00199, "electrons": "32 σ, 34 π, 16 δ, 4 φ", "spin": 2, "S²": 2.01, "highest_filled_level_eV": -5.78, "dipole_D": 1.62, "starts_tried": 13}, {"distance_Å": 1.5, "screening": 0.00119, "electrons": "32 σ, 34 π, 16 δ, 4 φ", "spin": 2, "S²": 2.02, "highest_filled_level_eV": -5.67, "dipole_D": 1.7, "starts_tried": 13}, {"distance_Å": 1.6, "screening": 0.000602, "electrons": "32 σ, 34 π, 16 δ, 4 φ", "spin": 2, "S²": 2.01, "highest_filled_level_eV": -5.53, "dipole_D": 1.76, "starts_tried": 14}, {"distance_Å": 1.8, "screening": -0.000146, "electrons": "32 σ, 34 π, 16 δ, 4 φ", "spin": 2, "S²": 2.01, "highest_filled_level_eV": -5.23, "dipole_D": 1.84, "starts_tried": 14}, {"distance_Å": 2.0, "screening": -0.000517, "electrons": "32 σ, 34 π, 16 δ, 4 φ", "spin": 2, "S²": 2.02, "highest_filled_level_eV": -4.92, "dipole_D": 2.06, "next_configuration_eV": 0.62, "starts_tried": 14}]}, "convergence_with_the_basis": [{"distance_Å": 0.3, "r²SCAN_eV": {"double_zeta": 2639.5, "triple_zeta": 2630.0, "quadruple_zeta": 2628.4}, "triple_over_quadruple_in_%": 0.1}, {"distance_Å": 0.7, "r²SCAN_eV": {"double_zeta": 231.5, "triple_zeta": 228.3, "quadruple_zeta": 227.8}, "triple_over_quadruple_in_%": 0.2}, {"distance_Å": 1.1, "r²SCAN_eV": {"double_zeta": 35.33, "triple_zeta": 34.26, "quadruple_zeta": 34.15}, "triple_over_quadruple_in_%": 0.3}, {"distance_Å": 1.6, "r²SCAN_eV": {"double_zeta": 2.396, "triple_zeta": 2.194, "quadruple_zeta": 2.174}, "triple_over_quadruple_in_%": 0.9}], "against_VASP": {"about": "How close VASP's PAW files can come. These are other runs than those above: r²SCAN without spin and with Fermi smearing of 0.3 eV, for the pair and its atoms, so that both codes treat spin and occupations alike. The values are free energies. VASP had its PBE-made files, a cubic box of 11 Å and the stated cutoff. Its error is against PySCF with all electrons, and includes those of its frozen cores, its overlapping spheres, its cutoff and its box, and that of PySCF's basis. The box's reached 3.5% in tests with Cs, at 3 eV. VASP's error is given as a percentage only where the all-electron repulsion is over 3 eV. A null is a run that didn't converge or finish, as VASP's may not where its spheres overlap far.", "values": [{"distance_Å": 0.8, "all_electrons_eV": 137.7, "VASP_eV": {"B and Tl at 400 eV": 59.64, "B and Tl_d at 400 eV": 123.9, "B_h_GW and Tl_sv_GW at 900 eV": 107.3}, "error_in_%": {"B and Tl at 400 eV": -56.7, "B and Tl_d at 400 eV": -10.0, "B_h_GW and Tl_sv_GW at 900 eV": -22.1}}, {"distance_Å": 0.9, "all_electrons_eV": 85.14, "VASP_eV": {"B and Tl at 400 eV": 44.68, "B and Tl_d at 400 eV": 83.86, "B_h_GW and Tl_sv_GW at 900 eV": 74.08}, "error_in_%": {"B and Tl at 400 eV": -47.5, "B and Tl_d at 400 eV": -1.5, "B_h_GW and Tl_sv_GW at 900 eV": -13.0}}, {"distance_Å": 1.0, "all_electrons_eV": 53.91, "VASP_eV": {"B and Tl at 400 eV": 33.66, "B and Tl_d at 400 eV": 56.17, "B_h_GW and Tl_sv_GW at 900 eV": 50.71}, "error_in_%": {"B and Tl at 400 eV": -37.6, "B and Tl_d at 400 eV": 4.2, "B_h_GW and Tl_sv_GW at 900 eV": -5.9}}, {"distance_Å": 1.1, "all_electrons_eV": 34.6, "VASP_eV": {"B and Tl at 400 eV": 25.47, "B and Tl_d at 400 eV": 37.07, "B_h_GW and Tl_sv_GW at 900 eV": 34.01}, "error_in_%": {"B and Tl at 400 eV": -26.4, "B and Tl_d at 400 eV": 7.1, "B_h_GW and Tl_sv_GW at 900 eV": -1.7}}, {"distance_Å": 1.2, "all_electrons_eV": 22.24, "VASP_eV": {"B and Tl at 400 eV": 19.16, "B and Tl_d at 400 eV": 23.99, "B_h_GW and Tl_sv_GW at 900 eV": 22.28}, "error_in_%": {"B and Tl at 400 eV": -13.9, "B and Tl_d at 400 eV": 7.8, "B_h_GW and Tl_sv_GW at 900 eV": 0.1}}, {"distance_Å": 1.3, "all_electrons_eV": 14.12, "VASP_eV": {"B and Tl at 400 eV": 14.09, "B and Tl_d at 400 eV": 15.12, "B_h_GW and Tl_sv_GW at 900 eV": 14.22}, "error_in_%": {"B and Tl at 400 eV": -0.2, "B and Tl_d at 400 eV": 7.1, "B_h_GW and Tl_sv_GW at 900 eV": 0.7}}, {"distance_Å": 1.4, "all_electrons_eV": 8.705, "VASP_eV": {"B and Tl at 400 eV": 9.959, "B and Tl_d at 400 eV": 9.205, "B_h_GW and Tl_sv_GW at 900 eV": 8.767}, "error_in_%": {"B and Tl at 400 eV": 14.4, "B and Tl_d at 400 eV": 5.7, "B_h_GW and Tl_sv_GW at 900 eV": 0.7}}, {"distance_Å": 1.5, "all_electrons_eV": 5.072, "VASP_eV": {"B and Tl at 400 eV": 6.642, "B and Tl_d at 400 eV": 5.307, "B_h_GW and Tl_sv_GW at 900 eV": 5.107}, "error_in_%": {"B and Tl at 400 eV": 30.9, "B and Tl_d at 400 eV": 4.6, "B_h_GW and Tl_sv_GW at 900 eV": 0.7}}, {"distance_Å": 1.6, "all_electrons_eV": 2.643, "VASP_eV": {"B and Tl at 400 eV": 4.09, "B and Tl_d at 400 eV": 2.755, "B_h_GW and Tl_sv_GW at 900 eV": 2.666}}, {"distance_Å": 1.8, "all_electrons_eV": -0.011, "VASP_eV": {"B and Tl at 400 eV": 0.897, "B and Tl_d at 400 eV": 0.02, "B_h_GW and Tl_sv_GW at 900 eV": 0.004}}, {"distance_Å": 2.0, "all_electrons_eV": -1.095, "VASP_eV": {"B and Tl at 400 eV": -0.607, "B and Tl_d at 400 eV": -1.085, "B_h_GW and Tl_sv_GW at 900 eV": -1.086}}]}, "run_times": ["a free atom's levels in PySCF, in r²SCAN and then Hartree–Fock, to choose its frozen core, 2 runs (1 atoms): 2 to 9 s each on 16 vCPUs (AMD EPYC).", "all-electron runs of a free atom in PySCF: a search of its configurations in r²SCAN, and then LDA, PBE0, ωB97M-V, Hartree–Fock, MP2 and CCSD(T), 2 runs (1 atoms): 5 to 54 s each on 16 vCPUs (AMD EPYC).", "all-electron runs of the pair at each distance in PySCF: a search of its configurations in r²SCAN, and then LDA, PBE0, ωB97M-V, Hartree–Fock, MP2 and CCSD(T) (2 atoms): 1,377 s on 32 vCPUs (AMD EPYC).", "a search of the pair's configurations, in all-electron Hartree–Fock in PySCF (2 atoms): 1,841 s on 16 vCPUs (Intel Xeon).", "all-electron r²SCAN single points without spin in PySCF, of the pair and its atoms (2 atoms): 72 s on 16 vCPUs (AMD EPYC)."]}